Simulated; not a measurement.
{"formula": "BaAu2Se2", "space_group": "I4_1/amd", "property": "effective masses", "method": {"name": "r²SCAN+rVV10 without spin–orbit coupling or phonons, as the bare bands' conductivity masses, averaged over each edge's carriers at 300 K", "program": "The DFT code and BoltzTraP2 26.3.1", "known_error": "In our tests against HSE06 with spin–orbit coupling, r²SCAN's mean masses were 8% off for the electrons of 12 semiconductors and 13% off for the holes of nine, which were mostly too light."}, "notes": ["A carrier's mass is the harmonic mean over directions.", "The distance to the next band is the least at one k-point, among the states within 0.1 eV of the edge.", "Spin–orbit coupling on its heavy atoms can change the masses markedly.", "Spin–orbit coupling splits a degenerate valence top, and can make the holes' density-of-states mass lighter.", "Coordinates of k are in the reciprocal axes of the conventional cell.", "The remaining notes are on the crystal's structure and ground state.", "The gap in r²SCAN+rVV10 is typically 20 to 30% too narrow, by our tests."], "structure": {"origin_choice": 2, "cell": {"a": 6.562, "c": 13.436}, "sites": [["Ba", "4a", 0, 0.75, 0.125], ["Au", "8d", 0, 0, 0.5], ["Se", "8e", 0, 0.25, 0.1169]], "relaxed_in": "r²SCAN+rVV10", "starting_structure": "a calculated one, made by putting other elements into a structure from the Materials Project or the Crystallography Open Database and relaxing it with the learned potential PET-OMat"}, "values": {"electron_mass_mₑ": 0.38, "electron_masses_by_direction_mₑ": {"in the ab plane": 0.51, "along c": 0.25}, "electron_density_of_states_mass_mₑ": 0.72, "effective_density_of_conduction_states_at_300_K_per_cm3": 1.5e+19, "conduction_bottom_at": "zone-boundary point k = (0, 0, 1)", "distance_to_the_next_conduction_band_eV": 0.0, "hole_mass_mₑ": 0.7, "hole_masses_by_direction_mₑ": {"in the ab plane": 0.58, "along c": 1.2}, "hole_density_of_states_mass_mₑ": 1.2, "effective_density_of_valence_states_at_300_K_per_cm3": 3.5e+19, "valence_top_at": "zone-boundary point k = (0, 0, 1)", "distance_to_the_next_valence_band_eV": 0.0}, "ground_state": {"method": "r²SCAN+rVV10", "program": "dft", "energy_above_hull_meV_per_atom": 22, "magnetic_order": "none"}, "notes_on_the_results": {"notes": ["Two bands meet at the conduction bottom.", "Two bands meet at the valence top."]}, "run_times": {"this_property": ["r²SCAN+rVV10 single point with band energies (10 atoms, 32 k-points, bands at 27 k-points): 14 s on 4 vCPUs (AMD EPYC).", "r²SCAN+rVV10 single point with band energies, 5 runs (10 atoms, 32 k-points): from 9 s (bands at 82 k-points) to 19 s (bands at 320 k-points) on 16 vCPUs (AMD EPYC), summing to 78 s.", "BoltzTraP2, band interpolation and Boltzmann transport (10 atoms, 6 bands, 426 irreducible k-points): 12 s on 4 vCPUs (AMD EPYC).", "Together these used 23 vCPU-minutes."]}}